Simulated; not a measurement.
{"formula": "RbKPdSe2", "space_group": "Imm2", "property": "orbital make-up of the electronic states", "method": {"name": "r²SCAN+rVV10, with Löwdin's projections of the states", "program": "our DFT code", "known_error": "In our tests on 61 crystals, our DFT code and VASP agreed within 0.05 eV on a centre and 1 point on a share nine times in ten, but another choice of orbitals often changes a share by 10 to 60% of itself, and typically moves a centre by 0.1 eV, or by 0.3 for an early metal's d and 0.7 for a metal's p."}, "notes": ["Our DFT code projects the states on free atoms' orbitals, made orthogonal by Löwdin's method, and our own script averages over energy, so counts and shares are approximate.", "A shell's centre is the mean energy of the middle 80% of its filled states, over all its element's atoms, and its marks are the means around their 10% and 90% points. Its count includes its share of the bonds, so a formally empty shell has one too.", "Energies are from the valence-band top, and states are counted down to −12 eV, or −17 for Rb 4p, K 3p and Se 4p. A shell may have gaps between its marks, so its centre is a mean and needn't be a level. Weight in a distant band can pull a mark far out, and the centre too.", "The shares of the highest filled and the lowest empty state are means over any states that are degenerate with them. Those within 0.3 eV can differ, since a flatter band nearby can outweigh that state.", "The rest of the states lies in shells that aren't named, such as most elements' outer s, or in no orbital, as between the atoms. Most metals' empty p shells aren't projected on, so their neighbours' counts and shares take in part of that weight.", "These states are calculated without spin–orbit coupling, which would split Rb 4p and Se 4p."], "caution": "The crystal's structure or ground state is in some doubt; see the notes after the results.", "values": {"filled_shells": {"Rb 4p": {"electrons_per_atom": 6.0, "centre_eV": -10.94, "lower_mark_eV": -11.4, "upper_mark_eV": -10.8}, "K 3p": {"electrons_per_atom": 6.0, "centre_eV": -14.01, "lower_mark_eV": -14.1, "upper_mark_eV": -13.9}, "Pd 4d": {"electrons_per_atom": 9.0, "centre_eV": -2.22, "lower_mark_eV": -4.1, "upper_mark_eV": -0.7}, "Se 4p": {"electrons_per_atom": 4.9, "centre_eV": -2.06, "lower_mark_eV": -4.2, "upper_mark_eV": -0.4}}, "shares_within_0.3_eV_of_the_valence_band_top_percent": {"Se 4p": 58, "Pd 4d": 37, "the rest": 5}, "shares_within_0.3_eV_of_the_conduction_band_bottom_percent": {"Se 4p": 47, "Pd 4d": 34, "the rest": 18}, "shares_of_the_highest_filled_state_percent": {"Se 4p": 61, "Pd 4d": 35, "the rest": 3}, "shares_of_the_lowest_empty_state_percent": {"Se 4p": 43, "Pd 4d": 36, "the rest": 22}}, "structure": {"cell": {"a": 3.771, "b": 7.494, "c": 9.815}, "sites": [["Rb", "2a", 0, 0, 0], ["K", "2a", 0, 0, 0.3913], ["Pd", "2b", 0, 0.5, 0.1937], ["Se", "4d", 0, 0.2181, 0.6938]], "relaxed_in": "r²SCAN+rVV10", "starting_structure": "a calculated one from the Open Quantum Materials Database"}, "ground_state": {"method": "r²SCAN+rVV10", "program": "our DFT code", "energy_above_hull_meV_per_atom": 6, "magnetic_order": "none"}, "notes_on_the_results": {"notes": ["The highest energy at which Rb 4p holds most of the states is −10.67 eV, and the next band begins 5.90 eV above that. The highest energy at which K 3p holds most of the states is −13.87 eV, and the next band begins 0.80 eV above that.", "The remaining notes are on the crystal's structure and ground state.", "At its size, the gap in r²SCAN+rVV10 is typically 20 to 40% too narrow, by our tests, and can be under half the real one."]}, "run_times": {"this_property": ["Our DFT code, r²SCAN+rVV10 single point with density of states (5 atoms, 8×8×8 k-mesh, 17×17×17 k-mesh for the density of states): 54 s on 16 vCPUs (Intel Xeon)."]}}